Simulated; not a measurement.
{"formula": "Ni5Si", "space_group": "Amm2", "property": "relaxed structure and formation energy", "method": {"name": "r²SCAN", "program": "dft", "known_error": "On magnetic metals in our tests, it missed measured formation enthalpies by 0.08 eV per atom and volumes by 2% on average. Its competing phases and elements may have used any of our builds. Put on one zero, their energies agreed within 0.13 meV per atom in nine of ten, but about one magnetic run in fifty ended in another state."}, "notes": ["A learned potential took the relaxation's first steps, and DFT finished it. No distortion of lower symmetry was looked for, except any that an order of spins or orbitals brings, so the crystal may be unstable against one.", "The hull is built from a list of measured and predicted phases of these elements, in the same method. Most of those were relaxed by a learned potential and then loosely by DFT, which in a few left the potential's cell as it was.", "In our tests the cohesive energies of 22 transition metals missed by 0.4 eV per atom on average, and a compound carries its elements' errors in proportion.", "The states at the Fermi level are averaged over about 0.1 eV.", "A label such as Ni1 counts that element's sites, in the structure's order.", "The formation energy is relative to ferromagnetic fcc Ni and diamond Si.", "r²SCAN can give a metal moments that are too large, or that the real one lacks, and can choose the wrong order."], "values": {"formation_energy_eV_per_atom": -0.184, "energy_above_hull_meV_per_atom": 107, "cohesive_energy_eV_per_atom": 4.84, "band_gap_eV": 0.0, "states_at_fermi_level_per_eV_per_atom": 1.01, "unenhanced_sommerfeld_coefficient_mJ_per_K2_per_mol_of_atoms": 2.38, "density_g_per_cm3": 8.47, "volume_Å3_per_atom": 10.5, "magnetic_order": "ferromagnetic", "kind_of_order_is_decided_in_this_method": true, "net_moment_μB_per_formula_unit": 1.96, "dimensions_of_bonding": 3, "is_polar": true, "nearest_neighbours_Å": {"Ni–Si": 2.4, "Ni–Ni": 2.41}, "neighbours": {"Ni1": "12 Ni at 2.41 to 2.53 Å [anticuboctahedron]", "Ni2": "4 Si at 2.44 Å and 8 Ni at 2.44 to 2.53 Å [anticuboctahedron]", "Ni3": "10 Ni at 2.41 to 2.53 Å and 2 Si at 2.48 Å [anticuboctahedron]", "Ni4": "2 Si at 2.40 Å and 10 Ni at 2.42 to 2.53 Å [anticuboctahedron]", "Ni5": "2 Si at 2.40 Å and 10 Ni at 2.45 to 2.53 Å [anticuboctahedron]", "Si": "10 Ni (4 at 2.40, 4 at 2.44 and 2 at 2.48 Å) and 2 Si at 2.53 Å [anticuboctahedron]"}, "lowest_mixture_of_other_formulas": [{"formula": "Ni3Si", "space_group": "Pm-3m", "share_of_atoms": 0.667, "formation_energy_eV_per_atom": -0.437, "structure_is_from": "the Materials Project"}, {"formula": "Ni", "share_of_atoms": 0.333}], "energy_above_that_mixture_meV_per_atom": 107}, "structure": {"cell": {"a": 3.98, "b": 2.533, "c": 12.497}, "sites": [["Ni", "2a", 0, 0, 0], ["Ni", "2a", 0, 0, 0.3309], ["Ni", "2a", 0, 0, 0.6642], ["Ni", "2b", 0.5, 0, 0.1198], ["Ni", "2b", 0.5, 0, 0.4452], ["Si", "2b", 0.5, 0, 0.7825]], "relaxed_in": "r²SCAN", "before_relaxation": {"source": "a calculated one from the Alexandria database", "space_group": "Amm2", "cell": {"a": 4.035, "b": 2.568, "c": 12.576}, "sites": [["Ni", "2a", 0, 0, 0], ["Ni", "2a", 0, 0, 0.3317], ["Ni", "2a", 0, 0, 0.6646], ["Ni", "2b", 0.5, 0, 0.1213], ["Ni", "2b", 0.5, 0, 0.445], ["Si", "2b", 0.5, 0, 0.7823]]}}, "notes_on_the_results": {"notes": ["Another structure of this formula, one from Alexandria in space group Cmmm, lies 79 meV per atom below the crystal. That structure has a formation energy of −0.263 eV per atom and 10.5 Å³ per atom, and is listed with 6 atoms in its primitive cell. On its own mesh of k-points, that structure's gap is zero in r²SCAN."]}, "run_times": {"relaxation_and_ground_state": ["The learned potential PET-OMat, first guess at the structure, which DFT may not use (6 atoms): 8 s on 4 vCPUs (Intel Xeon).", "r²SCAN single point, 16 runs: from 8 s (6 atoms, 480 k-points, light settings) to 80 s (6 atoms, 1,440 k-points, spin-polarised) on 4 vCPUs, summing to 9.1 min.", "r²SCAN single point, 16 runs (12 atoms, spin-polarised): from 6 s (240 k-points, light settings) to 90 s (768 k-points) on 16 vCPUs, summing to 5.2 min.", "r²SCAN relaxation, 3 runs (spin-polarised): from 20 s (6 atoms, 675 k-points, 7 steps) to 37 s (12 atoms, 720 k-points, 5 steps) on 16 vCPUs (AMD EPYC), summing to 91 s.", "r²SCAN single point, 3 runs (6 atoms, 480 k-points, spin-polarised, light settings): 64 s to 5.4 min each on 4 vCPUs, summing to 8.8 min.", "r²SCAN single point, 2 runs (12 atoms, 240 k-points, spin-polarised, light settings): 66 to 69 s each on 16 vCPUs (AMD EPYC).", "r²SCAN single point with band energies (6 atoms, 1,440 k-points, bands at 561 k-points, spin-polarised): 50 s on 16 vCPUs (Intel Xeon).", "Together these used 3.8 vCPU-hours."]}}